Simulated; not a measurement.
{"formula": "Ba3In2SnBi6", "space_group": "P-3m1", "property": "Mössbauer parameters", "of": {"nucleus": "119Sn"}, "method": {"name": "r²SCAN+rVV10", "program": "dft", "known_error": "In our tests its isomer shifts missed 27 measured ones by 0.12 mm/s on average, and its splittings were typically a quarter off, and too large for tin(II)."}, "notes": ["The parameters are for atoms at rest. Velocities are for the γ ray of 23.87 keV. The splitting has the sign of eQVzz, for the excited level's tabulated quadrupole moment Q of −132 mb (Stone, IAEA, INDC(NDS)-0833, 2021).", "The isomer shift is against CaSnO₃ or SnO₂, from the density at the nucleus by a straight line that is fitted to the measured shifts of 27 sites. How well it ranks similar crystals hasn't been tested.", "Spin–orbit coupling is left out, which can move the gradients at and beside In, Sn and Bi. In our tests it moved some heavy elements' by next to nothing, and Bi's in Bi₂Se₃ by over half."], "structure": {"cell": {"a": 7.123, "c": 9.98}, "sites": [["Ba", "1a", 0, 0, 0], ["Ba", "2d", "1/3", "2/3", 0.3866], ["In", "2d", "1/3", "2/3", 0.9854], ["Sn", "1b", 0, 0, 0.5], ["Bi", "6i", 0.1802, 0.8198, 0.7198]], "relaxed_in": "r²SCAN+rVV10", "starting_structure": "a calculated one from the Alexandria database"}, "values": {"sites": {"Sn": {"isomer_shift_mm_per_s": 2.88, "quadrupole_splitting_mm_per_s": 0.4, "Vzz_1e21_V_per_m2": -4.85, "asymmetry": 0, "Vzz_axis": "along c"}}}, "ground_state": {"method": "r²SCAN+rVV10", "program": "dft", "energy_above_hull_meV_per_atom": 118, "magnetic_order": "none"}, "notes_on_the_results": {"notes": ["At Sn, a coarser mesh of k-points changes the quadrupole splitting by 0.05 mm/s.", "By Löwdin's projections, Sn's valence shell holds 1.66 s and 2.29 p electrons, of which the p orbital along the axis of Vzz holds 0.76 electrons, and the two across it 0.76 each on average. These counts move charge from anions to cations, so they compare only between sites with like neighbours, and to about 0.03 electron. In our tests an imbalance of under 0.2 electron followed the gradient poorly. In a few test crystals an s electron was worth about +3.6 mm/s of shift, and a p electron −0.4.", "The remaining notes are on the crystal's structure and ground state.", "Spin–orbit coupling takes the ground state's density of states at the Fermi level from 0.42 to 0.50 per eV per atom."]}, "run_times": {"this_property": ["r²SCAN+rVV10 single point with electric field gradients, 2 runs (12 atoms): 14 s (240 k-points) and 24 s (486 k-points) on 16 vCPUs (AMD EPYC).", "r²SCAN+rVV10 single point (12 atoms, 240 k-points): 13 s on 16 vCPUs (AMD EPYC).", "Together these used 14 vCPU-minutes."]}}